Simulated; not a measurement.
{"formula": "Zr3Ni8Ga", "space_group": "R3m", "property": "orbital make-up of the electronic states", "method": {"name": "r²SCAN, with Löwdin's projections of the states", "program": "our DFT code", "known_error": "In our tests on 61 crystals, our DFT code and VASP agreed within 0.05 eV on a centre and 1 point on a share nine times in ten, but another choice of orbitals often changes a share by 10 to 60% of itself, and typically moves a centre by 0.1 eV, or by 0.3 for an early metal's d and 0.7 for a metal's p."}, "notes": ["Our DFT code projects the states on free atoms' orbitals, made orthogonal by Löwdin's method, and our own script averages over energy, so counts and shares are approximate.", "A shell's centre is the mean energy of the middle 80% of its filled states, over all its element's atoms, and its marks are the means around their 10% and 90% points. Its count includes its share of the bonds, so a formally empty shell has one too.", "Energies are from the Fermi level, and states are counted down to −12 eV, or −17 for Zr 4d, Ga 4s and Ga 4p. A shell may have gaps between its marks, so its centre is a mean and needn't be a level. Weight in a distant band can pull a mark far out, and the centre too.", "Densities of states are of both spins, and are converged to about 5%, except beside narrow peaks and in dips. Those at the Fermi level are averaged over about 0.1 eV, so beside a steep edge they take in its tail.", "The rest of the states lies in shells that aren't named, such as most elements' outer s, or in no orbital, as between the atoms. Most metals' empty p shells aren't projected on, so their neighbours' counts and shares take in part of that weight."], "caution": "The crystal's structure or ground state is in some doubt; see the notes after the results.", "values": {"filled_shells": {"Zr 4d": {"electrons_per_atom": 3.2, "centre_eV": -2.83, "lower_mark_eV": -5.1, "upper_mark_eV": -0.6}, "Ni 3d": {"electrons_per_atom": 8.8, "centre_eV": -2.25, "lower_mark_eV": -3.8, "upper_mark_eV": -0.8}, "Ga 4s": {"electrons_per_atom": 1.3, "centre_eV": -7.19, "lower_mark_eV": -8.9, "upper_mark_eV": -2.1}, "Ga 4p": {"electrons_per_atom": 2.6, "centre_eV": -3.74, "lower_mark_eV": -6.3, "upper_mark_eV": -0.8}}, "states_at_the_fermi_level_per_eV_per_atom": 0.66, "mean_states_per_eV_per_atom_in_ranges_from_the_fermi_level": {"−1.5 to 0 eV": 1.43, "−0.3 to 0 eV": 0.64, "0 to 0.3 eV": 0.59, "0 to 1.5 eV": 0.8}, "shares_at_the_fermi_level_percent": {"Ni 3d": 58, "Zr 4d": 20, "Ga 4p": 5, "Ga 4s": 1, "the rest": 16}, "states_at_the_fermi_level_per_eV_per_atom_of_its_element": {"Zr 4d": 0.54, "Ni 3d": 0.57, "Ga 4s": 0.066, "Ga 4p": 0.41}}, "structure": {"cell": {"a": 4.83, "c": 23.675}, "sites": [["Zr", "3a", 0, 0, 0], ["Zr", "3a", 0, 0, 0.1278], ["Zr", "3a", 0, 0, 0.5161], ["Ni", "3a", 0, 0, 0.3181], ["Ni", "3a", 0, 0, 0.819], ["Ni", "9b", 0.1657, 0.8343, 0.4028], ["Ni", "9b", 0.1686, 0.8314, 0.9019], ["Ga", "3a", 0, 0, 0.6409]], "relaxed_in": "r²SCAN", "starting_structure": "a calculated one from the Alexandria database"}, "ground_state": {"method": "r²SCAN", "program": "our DFT code", "energy_above_hull_meV_per_atom": 65, "magnetic_order": "ferromagnetic", "kind_of_order_is_decided_in_this_method": false}, "notes_on_the_results": {"notes": ["Within 1.5 eV of the Fermi level the density of states, per eV and atom and averaged over about 0.1 eV, is highest (2.70) at −1.40 eV. It stays above half of that from −1.68 to −0.88 eV, which reaches beyond those 1.5 eV. Within 1.5 eV of the Fermi level it is lowest (0.48) at +0.25 eV.", "The remaining notes are on the crystal's structure and ground state.", "The magnetic order is undecided, since the lowest states are too close to rank with confidence. DFT often gives a metal weak moments that the real one lacks, so this one's may not be real."]}, "run_times": {"this_property": ["Our DFT code, r²SCAN single point with density of states (12 atoms, 9×9×9 k-mesh, 16×16×16 k-mesh for the density of states, spin-polarised): 3.3 min on 16 vCPUs (AMD EPYC)."]}}